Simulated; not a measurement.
{"formula": "Nb2Fe3Rh", "space_group": "P6_3/mmc", "property": "electric field gradients and quadrupole couplings", "method": {"name": "r²SCAN", "program": "dft", "known_error": "In our tests on 74 crystals, none a known magnet or with a U, 83 quadrupole couplings lay typically 10% from the measured ones, but small ones can be far off, and in four salts with nearly degenerate d orbitals Fe's Mössbauer splittings were mostly 1.6 to 3 times too large."}, "notes": ["The gradients are for atoms at rest. Vzz is the tensor's principal value of largest size. A coupling is the size of eQVzz/h, for the isotope's tabulated quadrupole moment Q (Stone, IAEA, INDC(NDS)-0833, 2021).", "The gradients are those of the magnetic state, whose order, uneven filling of the orbitals or slight distortion can give a site a gradient or an asymmetry that the structure's symmetry forbids. Where it makes a site's atoms differ, the largest is given. An NQR line leaves out the hyperfine field of that order, which would split it.", "The remaining notes are on the crystal's structure and ground state.", "r²SCAN puts the magnetic metals Cr, Fe and Co too low in energy beside many of their compounds, so one that has been made can seem unstable, most of all where that element is among its competing phases.", "r²SCAN can give a metal moments that are too large, or that the real one lacks, and can choose the wrong order."], "caution": "Some of these results are doubtful; see the notes after them.", "structure": {"cell": {"a": 4.918, "c": 8.134}, "sites": [["Nb", "4f", "1/3", "2/3", 0.0574], ["Fe", "6h", 0.8269, 0.6538, 0.25], ["Rh", "2a", 0, 0, 0]], "relaxed_in": "r²SCAN", "starting_structure": "a calculated one from the Alexandria database"}, "values": {"sites": {"Nb": {"Vzz_1e21_V_per_m2": 1.55, "asymmetry": 0.0, "Vzz_axis": "along c (towards a neighbouring Nb)", "isotope": "93Nb", "quadrupole_coupling_size_MHz": 12.0, "highest_NQR_line_MHz": 2.0}, "Fe": {"Vzz_1e21_V_per_m2": 3.26, "asymmetry": 0.9}, "Rh": {"Vzz_1e21_V_per_m2": 1.47, "asymmetry": 0.0}}}, "ground_state": {"method": "r²SCAN", "program": "dft", "energy_above_hull_meV_per_atom": 59, "magnetic_order": "antiferromagnetic"}, "notes_on_the_results": {"notes": ["By Löwdin's projections, Nb's d orbitals hold 4.40 electrons, and dxy + dx²−y² − (dxz + dyz)/2 − dz² is −0.01, with z along the axis of Vzz. These counts move charge from anions to cations, so they compare only between sites with like neighbours, and to about 0.03 electron. A positive imbalance makes Vzz more positive, but uneven p orbitals, which aren't counted, often outweigh it.", "At Fe and Rh, a coarser mesh of k-points may change the gradient by up to a quarter, or by 0.04 × 10²¹ V/m² where it is small.", "Where the asymmetry is near 1, Vzz's sign and axis say little."]}, "run_times": {"this_property": ["r²SCAN single point with electric field gradients, 2 runs (12 atoms, spin-polarised): 39 s (600 k-points) and 50 s (1,352 k-points) on 16 vCPUs (AMD EPYC).", "r²SCAN single point (12 atoms, 600 k-points, spin-polarised): 85 s on 16 vCPUs (Intel Xeon).", "Together these used 46 vCPU-minutes."]}}